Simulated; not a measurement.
{"formula": "Cu2ZnGeTe3S", "space_group": "Cm", "property": "plasma frequency and Fermi velocity", "method": {"name": "r²SCAN+rVV10", "program": "The DFT code and BoltzTraP2 26.3.1", "known_error": "In our tests on 28 metals, its plasma frequencies missed the measured ones by 13% in the median and were mostly too high, most of all in the magnets Fe and FeSn, at 1.7 and 2.6 times the measured."}, "notes": ["The remaining notes are on the crystal's structure and ground state.", "r²SCAN+rVV10 puts Cu's and Ag's filled d levels too high, so such a compound's gap is typically 0.6 to 1.1 eV too narrow, and can close."], "caution": "Some of these results are doubtful; see the notes after them.", "structure": {"cell": {"a": 8.185, "b": 8.263, "c": 7.051, "beta": 124.96}, "sites": [["Cu", "4b", 0, 0.2235, 0], ["Zn", "2a", 0.4655, 0, 0.4591], ["Ge", "2a", 0.0059, 0, 0.4673], ["Te", "2a", 0.613, 0, 0.2034], ["Te", "4b", 0.1221, 0.2503, 0.7407], ["S", "2a", 0.112, 0, 0.2246]], "relaxed_in": "r²SCAN+rVV10", "starting_structure": "a calculated one from the Open Quantum Materials Database"}, "values": {"plasma_frequency_eV": null, "rms_fermi_velocity_1e5_m_per_s": null, "resistivity_times_mean_free_path_1e-16_ohm_m2": null}, "ground_state": {"method": "r²SCAN+rVV10", "program": "dft", "energy_above_hull_meV_per_atom": 61, "magnetic_order": "none"}, "notes_on_the_results": {"notes": ["BoltzTraP2 interpolated the bands from 849 irreducible k-points. The sums over the Fermi surface are at 300 K, without spin–orbit coupling. The plasma frequency is Drude's, unscreened. All electrons are taken to have one mean free path λ, which isn't calculated. Correlations that make electrons heavier are left out. The figures below failed a check, so they are only a guide, and aren't given as values.", "The plasma frequency is 0.33 eV at 4° from a, 0.23 at 4° from the normal to the ab plane and 0.23 along b, with a root mean square of 0.27. The root-mean-square velocity is 2.47 × 10⁵ m/s.", "The resistivity times λ is 1200 × 10⁻¹⁶ Ω m² at 7° from a, 2300 at 7° from the normal to the ab plane and 2800 along b, with a harmonic mean of 1900. A product of over 999 isn't given as a value, since it is only rough, and the k-mesh's noise can make it far too low.", "With under 0.02 states per eV and atom at the Fermi level the sums are unsure, since the k-meshes may miss or misjudge such small pockets of carriers."]}, "run_times": {"this_property": ["r²SCAN+rVV10 single point with band energies, 5 runs (8 atoms, 245 k-points): from 23 s (bands at 113 k-points) to 54 s (bands at 849 k-points) on 16 vCPUs, summing to 2.6 min.", "BoltzTraP2, band interpolation and Boltzmann transport, 3 runs (8 atoms, 4 bands): from 2 s (113 irreducible k-points) to 4 s (849 irreducible k-points) on 4 vCPUs (AMD EPYC), summing to 9 s.", "Together these used 42 vCPU-minutes."]}}